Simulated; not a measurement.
{"material": "amorphous La₅₈Zr₄₂ oxide", "family": "amorphous high-κ oxides", "design": {"base": "Zr", "second": "La", "second_percent": 58, "third": null, "third_percent": 0, "fourth": null, "fourth_percent": 0, "nitrogen": 0}, "nominal_atomic_percent": {"La": 21.4, "O": 63.1, "Zr": 15.5}, "method": "One cell of this glass, which learned potentials quenched from the melt and DFT then relaxed. One cell's values scatter about the glass's. Springs kept the hot anions from pairing. So fast a quench leaves more disorder than a real glass has, and the composition may really crystallise or unmix. VASP then calculated the cells in r²SCAN+rVV10 at one k-point, without spin. A cell counts as relaxed if no force is over 0.15 eV/Å. A learned potential proposes how the ions follow a strain or a field, and directions in which it slides are pinned. That can leave one cell's modulus a fifth too high. The moduli are Voigt's averages, an upper bound. Neighbours are counted within 1.32 times the cation's usual distance to its three nearest anions, and their means are over the cations. The mean bond length averages each kind of bond's median. The formation energy is from the elements' crystals and molecules, whose runs had their own cutoff and k-meshes, with no correction. The electrons' responses are plain r²SCAN's. The spectrum is of independent electrons on a finer mesh, with the empty bands raised by HSE06's shift. Tauc's line is fitted where α is 30,000 to 200,000 per cm, and no gap is given where it ends well below the cells' lowest transitions. The index is at 633 nm, from ε∞ in a finite field, with that spectrum's dispersion.", "check_against_measurements": {"summary": "Against measurements on dense films and bulk glasses of oxides and oxynitrides, this method's mean error, and its root-mean-square error in a change, were: density 1% low and 5% (45 cases); Young's modulus 18% low and 21% (29 cases); index 1% high and 3% (34 cases); dielectric constant κ 3% low and 37% (76 cases); Tauc gap 13% low and 23% (31 cases, and 1 with no value). Over amorphous materials of all sorts, they were 1% high and 2% for 50 bond lengths, and 1% high and 13% for 53 coordination numbers. No formation energy or thermal conductivity was compared.", "properties": {"density": {"bar": "met", "least_change_taken_as_resolved": "12%"}, "Young's modulus": {"bar": "missed, with an error in a change of 21% (23% among films), against a bar of 11% and 64% for predicting no change", "least_change_taken_as_resolved": "26%"}, "refractive index": {"bar": "missed, with an error in a change of 4.1% among films, against a bar of 3.5% and 19% for predicting no change", "least_change_taken_as_resolved": "7%"}, "dielectric constant κ": {"bar": "missed, with an error in a change of 37% (45% among films), against a bar of 15% and 90% for predicting no change", "least_change_taken_as_resolved": "57%"}, "Tauc gap": {"bar": "missed, with an error in a change of 23%, against a bar of 9% and 39% for predicting no change", "least_change_taken_as_resolved": "26%"}, "mean bond length": {"bar": "missed, with an error in a change of 2.7% among films, against a bar of 2% and 22% for predicting no change", "least_change_taken_as_resolved": "4%"}, "mean coordination number": {"bar": "missed, with an error in a change of 13% (15% among films), against a bar of 10% and 69% for predicting no change", "least_change_taken_as_resolved": "17%"}}}, "known_limit": "In the comparison with measurements, five of nine films with much La or Zr had a calculated κ of 1.6 to 1.8 times the measured one, though two of LaLuO₃ had a third too little. So a rise in κ that comes from adding either may not be real.", "atoms_in_the_cell": {"La": 22, "O": 65, "Zr": 16}, "density_g_per_cm3": 5.956, "youngs_modulus_gpa": 96.112, "mean_coordination": 6.658, "mean_bond_length_angstrom": 2.346, "formation_energy_ev_per_atom": -3.713, "bulk_modulus_gpa": 102.338, "shear_modulus_gpa": 35.77, "failures": [], "structure_from_the_learned_potential": {"cubic_cell_side_angstrom": 11.593, "positions_angstrom": {"La": [[0.391, 4.877, 4.12], [4.986, 11.164, 2.46], [8.075, 7.87, 10.001], [9.216, 5.65, 1.261], [1.423, 11.572, 0.213], [0.173, 7.959, 10.028], [11.466, 4.863, 7.834], [3.692, 4.583, 6.36], [6.657, 8.327, 1.976], [3.576, 6.495, 10.042], [0.502, 10.261, 3.971], [7.644, 0.231, 0.16], [8.4, 10.67, 4.475], [5.661, 7.887, 6.462], [7.334, 10.932, 7.932], [5.951, 2.174, 5.561], [3.862, 11.114, 5.684], [1.379, 4.104, 0.516], [10.561, 0.232, 8.535], [4.171, 1.777, 8.971], [4.556, 5.274, 2.708], [7.393, 4.474, 8.123]], "O": [[10.03, 7.622, 0.01], [8.224, 3.549, 6.16], [0.461, 10.479, 9.931], [10.253, 0.821, 3.913], [9.334, 9.67, 8.492], [3.635, 1.774, 6.662], [1.308, 5.928, 6.073], [0.923, 0.485, 2.415], [4.386, 4.944, 0.231], [5.499, 3.407, 7.607], [0.529, 9.22, 1.061], [8.217, 9.544, 0.055], [5.351, 9.909, 0.35], [1.261, 0.493, 7.759], [4.364, 7.579, 2.148], [10.024, 6.981, 8.537], [8.96, 1.06, 10.014], [11.295, 3.05, 5.92], [6.095, 5.981, 9.503], [6.252, 11.481, 6.009], [1.615, 6.628, 11.536], [4.015, 10.824, 7.983], [0.928, 8.916, 7.76], [5.691, 2.94, 10.619], [9.856, 9.344, 3.011], [10.552, 9.642, 5.706], [11.55, 1.977, 0.063], [6.112, 1.648, 1.572], [5.453, 9.096, 4.271], [3.374, 3.331, 2.144], [6.851, 4.437, 1.518], [1.494, 8.098, 3.65], [0.536, 3.048, 2.566], [11.069, 6.311, 2.434], [6.182, 9.032, 8.891], [3.367, 0.89, 1.399], [2.872, 2.616, 10.849], [3.866, 6.56, 7.655], [7.282, 10.606, 2.463], [3.257, 8.771, 6.017], [1.433, 6.395, 8.8], [4.296, 1.265, 3.994], [9.725, 6.322, 5.761], [5.996, 0.146, 9.746], [7.773, 6.593, 3.274], [6.862, 5.953, 6.343], [2.283, 3.327, 4.78], [9.218, 3.891, 3.636], [1.704, 0.647, 4.937], [3.131, 11.389, 10.251], [7.252, 6.747, 0.285], [7.869, 8.912, 6.309], [9.119, 0.722, 6.627], [6.32, 3.957, 4.052], [10.815, 4.58, 11.44], [1.973, 3.637, 7.693], [2.058, 5.615, 2.516], [8.261, 4.259, 10.457], [10.147, 11.461, 0.981], [10.613, 2.939, 8.852], [4.152, 6.414, 4.801], [3.051, 10.238, 3.524], [8.962, 2.382, 1.191], [7.746, 1.529, 4.167], [3.122, 8.753, 9.639]], "Zr": [[9.503, 2.204, 5.316], [8.148, 5.411, 4.83], [4.808, 10.086, 10.053], [2.422, 1.787, 3.258], [1.076, 7.271, 1.824], [10.037, 9.469, 1.106], [1.575, 2.076, 6.416], [9.693, 8.285, 6.824], [2.109, 7.431, 7.061], [9.872, 2.905, 10.688], [7.455, 2.867, 2.623], [2.104, 10.403, 8.652], [10.744, 1.57, 2.059], [4.37, 2.546, 0.584], [3.57, 8.256, 3.891], [6.371, 4.845, 11.177]]}}, "structure_relaxed_by_dft": {"cubic_cell_side_angstrom": 11.57, "positions_angstrom": {"La": [[0.396, 4.888, 4.122], [4.946, 11.111, 2.428], [8.051, 7.829, 9.967], [9.201, 5.604, 1.227], [1.396, 11.554, 0.204], [0.15, 7.928, 10.011], [11.406, 4.854, 7.823], [3.716, 4.576, 6.352], [6.669, 8.302, 1.972], [3.556, 6.485, 10.025], [0.497, 10.259, 3.95], [7.613, 0.231, 0.158], [8.358, 10.637, 4.479], [5.669, 7.89, 6.475], [7.348, 10.922, 7.952], [5.945, 2.163, 5.558], [3.866, 11.087, 5.672], [1.384, 4.118, 0.533], [10.548, 0.233, 8.503], [4.123, 1.786, 8.945], [4.591, 5.274, 2.709], [7.402, 4.469, 8.112]], "O": [[9.995, 7.6, 0.009], [8.235, 3.554, 6.156], [0.451, 10.439, 9.898], [10.242, 0.814, 3.908], [9.348, 9.622, 8.475], [3.646, 1.776, 6.632], [1.316, 5.893, 6.074], [0.92, 0.5, 2.413], [4.368, 4.956, 0.21], [5.51, 3.397, 7.594], [0.525, 9.224, 1.086], [8.2, 9.537, 0.023], [5.324, 9.871, 0.333], [1.261, 0.49, 7.725], [4.37, 7.594, 2.167], [9.967, 6.91, 8.52], [8.938, 1.044, 9.979], [11.288, 3.049, 5.907], [6.112, 5.993, 9.486], [6.259, 11.451, 6.037], [1.627, 6.63, 11.518], [3.989, 10.813, 7.973], [0.862, 8.868, 7.737], [5.67, 2.933, 10.581], [9.765, 9.27, 2.995], [10.537, 9.668, 5.686], [11.517, 1.971, 0.06], [6.098, 1.635, 1.569], [5.416, 9.117, 4.313], [3.394, 3.343, 2.15], [6.795, 4.423, 1.517], [1.473, 8.067, 3.675], [0.549, 3.054, 2.567], [11.06, 6.259, 2.388], [6.163, 9.01, 8.852], [3.344, 0.904, 1.394], [2.853, 2.626, 10.839], [3.862, 6.54, 7.643], [7.255, 10.593, 2.448], [3.21, 8.764, 6.025], [1.412, 6.36, 8.792], [4.307, 1.251, 3.978], [9.772, 6.297, 5.736], [5.983, 0.147, 9.736], [7.732, 6.569, 3.269], [6.878, 5.96, 6.339], [2.299, 3.33, 4.777], [9.199, 3.896, 3.622], [1.715, 0.647, 4.926], [3.103, 11.357, 10.221], [7.237, 6.721, 0.294], [7.893, 8.88, 6.298], [9.104, 0.723, 6.62], [6.286, 3.944, 4.054], [10.813, 4.577, 11.342], [2.001, 3.608, 7.713], [2.084, 5.629, 2.52], [8.249, 4.249, 10.446], [10.12, 11.444, 1.006], [10.553, 2.914, 8.791], [4.164, 6.412, 4.798], [3.018, 10.207, 3.501], [8.942, 2.408, 1.195], [7.746, 1.527, 4.164], [3.098, 8.725, 9.582]], "Zr": [[9.497, 2.196, 5.313], [8.166, 5.417, 4.829], [4.786, 10.074, 10.013], [2.428, 1.789, 3.253], [1.079, 7.266, 1.83], [9.997, 9.45, 1.102], [1.579, 2.09, 6.405], [9.728, 8.283, 6.812], [2.093, 7.4, 7.062], [9.856, 2.885, 10.645], [7.425, 2.865, 2.626], [2.074, 10.36, 8.609], [10.722, 1.585, 2.059], [4.364, 2.545, 0.585], [3.548, 8.23, 3.905], [6.347, 4.835, 11.145]]}}, "run_times": ["melt and quench on the learned potential PET-MAD-S 1.6 (with VASP's single points, to correct its pressure), 6 runs (100 to 103 atoms): 4,862 to 8,446 s each on 4 vCPUs (AMD EPYC, Intel Xeon).", "r²SCAN+rVV10 relaxation in VASP, 6 runs (100 to 103 atoms): 473 to 1,780 s each on 16 vCPUs (AMD EPYC, Intel Xeon).", "r²SCAN response to a field in VASP, 4 runs (103 atoms): 2,128 to 4,962 s each on 16 vCPUs (AMD EPYC, Intel Xeon).", "r²SCAN+rVV10 force constants in VASP, 4 runs (103 atoms): 1,076 to 1,583 s each on 16 vCPUs (AMD EPYC).", "r²SCAN+rVV10 elastic constants in VASP, 6 runs (100 to 103 atoms): 1,211 to 4,538 s each on 16 vCPUs (AMD EPYC, Intel Xeon).", "HSE06 levels in VASP, 4 runs (103 atoms): 620 to 663 s each on 16 vCPUs (AMD EPYC).", "r²SCAN optical spectrum in VASP, 4 runs (103 atoms): 944 to 2,332 s each on 16 vCPUs (AMD EPYC, Intel Xeon)."]}